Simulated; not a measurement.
{"formula": "C14H26MgO20S2", "space_group": "P-1", "property": "Bader charges", "method": {"name": "r²SCAN+rVV10, with Bader's analysis of the density", "program": "our DFT code", "known_error": "In our tests on over 100 crystals, our DFT code's and VASP's mean charges of an element differed by 0.01 e in the median, and by about 0.3 e at most, in perchlorates, where our DFT code's match a calculation with all the electrons."}, "notes": ["Sites are numbered by element in the order of the structure's list, and are given only where an element's atoms differ by 0.05 e or more.", "A Bader charge is not an oxidation state: in a salt it's usually smaller, and in an alloy it also counts how the atoms share the space.", "Our own script averages the atoms' charges, and gives any maximum of the density on a bond between two like atoms of a non-metal or metalloid to those atoms.", "The remaining notes are on the crystal's structure and ground state.", "In a crystal of molecules, the gap in r²SCAN+rVV10 was typically 35 to 45% narrower than by G₀W₀ in our tests."], "values": {"mean_charges_e": {"Mg": 1.79, "H": 0.52, "C": 0.3, "O": -1.31, "S": 3.36}, "charges_of_unlike_sites_e": {"H1": 0.64, "H2": 0.64, "H3": 0.63, "H4": 0.1, "H5": 0.65, "H6": 0.64, "H7": 0.12, "H8": 0.12, "H9": 0.66, "H10": 0.6, "H11": 0.65, "H12": 0.64, "H13": 0.64, "C1": 0.01, "C2": -0.01, "C3": 1.64, "C4": -0.18, "C5": 0.62, "C6": 0.0, "C7": 0.01, "O1": -1.25, "O2": -1.3, "O3": -1.31, "O4": -1.42, "O5": -1.2, "O6": -1.28, "O7": -1.23, "O8": -1.4, "O9": -1.41, "O10": -1.26}, "mean_basin_volumes_Å3": {"Mg": 4.5, "H": 2.8, "C": 9.1, "O": 18.0, "S": 5.2}}, "structure": {"cell": {"a": 6.738, "b": 6.713, "c": 14.341, "alpha": 78.35, "beta": 77.04, "gamma": 70.46}, "sites": [["Mg", "1a", 0, 0, 0], ["H", "2i", 0.0101, 0.0145, 0.8083], ["H", "2i", 0.0547, 0.5937, 0.0971], ["H", "2i", 0.0762, 0.1747, 0.1366], ["H", "2i", 0.1362, 0.628, 0.7261], ["H", "2i", 0.1907, 0.2977, 0.9085], ["H", "2i", 0.2438, 0.7387, 0.3476], ["H", "2i", 0.3679, 0.1769, 0.442], ["H", "2i", 0.4014, 0.613, 0.5767], ["H", "2i", 0.378, 0.0659, 0.6748], ["H", "2i", 0.418, 0.8065, 0.9289], ["H", "2i", 0.4097, 0.8117, 0.0387], ["H", "2i", 0.493, 0.3946, 0.8248], ["H", "2i", 0.4985, 0.8433, 0.1709], ["C", "2i", 0.0512, 0.2277, 0.5224], ["C", "2i", 0.0835, 0.6683, 0.6567], ["C", "2i", 0.1212, 0.1694, 0.6164], ["C", "2i", 0.1338, 0.2742, 0.3485], ["C", "2i", 0.1684, 0.7125, 0.4827], ["C", "2i", 0.2002, 0.2226, 0.4373], ["C", "2i", 0.233, 0.6617, 0.573], ["O", "2i", -0.0063, 0.1768, 0.6939], ["O", "2i", -0.0038, 0.082, 0.1311], ["O", "2i", 0.0467, 0.2845, 0.9332], ["O", "2i", 0.2237, 0.3422, 0.1599], ["O", "2i", 0.3177, 0.7021, 0.4038], ["O", "2i", 0.3265, 0.8641, 0.9852], ["O", "2i", 0.329, 0.1087, 0.611], ["O", "2i", 0.4594, 0.3943, 0.2547], ["O", "2i", 0.4628, 0.0392, 0.243], ["O", "2i", 0.4585, 0.2729, 0.868], ["S", "2i", 0.3316, 0.2653, 0.2443]], "relaxed_in": "r²SCAN+rVV10", "starting_structure": "a measured one from the Crystallography Open Database"}, "ground_state": {"method": "r²SCAN+rVV10", "program": "our DFT code", "energy_above_hull_meV_per_atom": 102, "magnetic_order": "none"}, "notes_on_the_results": {"notes": ["The basins leave out 3% of the cell, where the density is under 0.001 electrons per bohr³."]}, "run_times": {"this_property": ["Our DFT code, r²SCAN+rVV10 single point with Bader charges (63 atoms, 72 k-points): 63 s on 16 vCPUs (Intel Xeon)."]}}